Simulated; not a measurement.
{"formula": "SrAg2GeSe2S2", "space_group": "C2", "property": "piezoelectric response", "method": {"name": "r²SCAN, from the Berry phases and stresses of strained cells, the Born charges and the vibrations at Γ, at 0 K", "program": "dft", "known_error": "In our tests of r²SCAN on three crystals like wurtzite, d₃₃ was 2 to 20% from the measured one, and a soft crystal's coefficients, or those whose electrons' and atoms' parts largely cancel, can be much further off."}, "notes": ["The coefficients are the independent ones of one domain, in Voigt's notation, with x along a and y in the plane of a and b. e is for a held strain, and d for a free crystal. Both change sign in the inverted crystal.", "The remaining notes are on the crystal's structure and ground state.", "r²SCAN puts Cu's and Ag's filled d levels too high, so such a compound's gap is typically 0.6 to 1.1 eV too narrow, and can close."], "values": {"largest_longitudinal_e_C_per_m2": 0.56, "largest_longitudinal_d_pC_per_N": 17.9, "largest_shear_d_pC_per_N": 37.0, "size_of_hydrostatic_d_pC_per_N": 6.8, "largest_longitudinal_g_mV_m_per_N": 112, "largest_thickness_coupling_k2_percent": 3.0, "largest_shear_thickness_coupling_k2_percent": 5.7, "largest_clamped_film_e31f_C_per_m2": 0.56, "largest_harvesting_figure_GPa": 2.0, "e_C_per_m2": {"e14": 0.12, "e16": -0.06, "e21": 0.05, "e22": -0.21, "e23": -0.39, "e25": 0.28, "e34": -0.29, "e36": 0.26}, "d_pC_per_N": {"d14": 8.0, "d16": -3.5, "d21": 3.9, "d22": 1.3, "d23": -12.0, "d25": 33.5, "d34": -18.6, "d36": 14.5}, "elastic_constants_GPa": {"C11": 61.7, "C12": 40.0, "C13": 22.6, "C22": 99.3, "C23": 34.4, "C33": 51.4, "C44": 15.9, "C55": 9.3, "C66": 18.8, "C15": 0.8, "C25": -2.7, "C35": 2.6, "C46": 0.5}}, "structure": {"cell": {"a": 10.481, "b": 6.945, "c": 7.131, "beta": 131.74}, "sites": [["Ag", "4c", 0.1929, 0, 0.6766], ["Sr", "2a", 0, 1.0054, 0], ["Ge", "2b", 0, 0.4947, 0.5], ["Se", "4c", 0.1655, 0.6952, 0.8589], ["S", "4c", 0.1682, 0.3133, 0.4857]], "relaxed_in": "r²SCAN", "starting_structure": "a calculated one from the Open Quantum Materials Database"}, "ground_state": {"method": "r²SCAN", "program": "dft", "energy_above_hull_meV_per_atom": 7, "magnetic_order": "none"}, "notes_on_the_results": {"notes": ["The longitudinal e is largest in size along (x, y, z) = (−0.37, 0.63, 0.68), at −0.56 C/m². Of that, −0.12 comes from the electrons with the atoms held, and −0.44 from the atoms' shifts.", "A plate's most nearly longitudinal thickness vibration has a coupling k² of up to 3.0%, with the plate's normal along (x, y, z) = (−0.41, 0.51, 0.76). Along it, the static permittivity with the cell held is 17.1, and the stiffness against stretching is 58 GPa. A shear thickness vibration's k² is up to 5.7%, with the normal along (x, y, z) = (−0.49, 0.00, 0.87). Its motion is along (x, y, z) = (0.00, 1.00, 0.00), with an e of 0.40 C/m² in size and a stiffness at zero field of 16.1 GPa. The static permittivity along that normal is 18.4.", "In a film that its substrate holds in the plane, the transverse coefficient e₃₁,f, which is the charge on its faces for a stretch in the plane, is up to 0.56 C/m² in size, with the film's normal along (x, y, z) = (−0.30, 0.39, 0.87). With that normal, e₃₁,f is +0.56 C/m² for a stretch along (x, y, z) = (0.49, 0.85, −0.22), against +0.28 for one across that. Of the +0.56, +0.11 comes from the electrons with the atoms held, and +0.45 from the atoms' shifts, to which the vibration at 70 cm⁻¹ (63% Sr, 15% Se and 10% Ag, by kinetic energy) gives +0.38. The harvesting figure e₃₁,f²/ε is up to 2.0 GPa, with the normal along (x, y, z) = (−0.30, 0.40, 0.86), where the film's relative permittivity is 18.3.", "In size, the largest longitudinal d is 17.9 pC/N, along (x, y, z) = (−0.42, 0.57, 0.71). The largest voltage coefficient g of a plate with electrodes on its faces, which is d over the free crystal's permittivity, both along its normal, is 112 mV m/N, along (x, y, z) = (−0.43, 0.60, 0.67). The largest shear coefficient of any cut is 37.0 pC/N in size, with the field along b, and the shear in the plane normal to the field. The hydrostatic coefficient, which is the polarisation that an equal pressure on all sides gives, is 6.8 pC/N in size. For a field along the polar axis, in whichever sense gives the larger result, the least of the three principal strain coefficients is −14.4 pC/N."]}, "run_times": {"this_property": ["r²SCAN DFPT Γ-point phonons, permittivity and Born charges with their ground state (8 atoms, 192 k-points, 726-point k-mesh for the density and further k-points of its own for the field's response): 3.7 min on 16 vCPUs (Intel Xeon).", "r²SCAN single point with Berry-phase polarisation, 5 runs (8 atoms, 7×7×7 k-mesh): 24 to 78 s each on 4 vCPUs (AMD EPYC), summing to 5.3 min.", "r²SCAN single point with Berry-phase polarisation, 4 runs (8 atoms, 7×7×7 k-mesh): 18 to 47 s each on 16 vCPUs, summing to 2.1 min.", "Together these used 1.9 vCPU-hours."]}}